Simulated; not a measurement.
{"formula": "MnPd6Ga5", "space_group": "Cmmm", "property": "plasma frequency and Fermi velocity", "method": {"name": "r²SCAN", "program": "The DFT code and BoltzTraP2 26.3.1", "known_error": "In our tests on 28 metals, its plasma frequencies missed the measured ones by 13% in the median and were mostly too high, most of all in the magnets Fe and FeSn, at 1.7 and 2.6 times the measured."}, "notes": ["BoltzTraP2 interpolated the bands from 1296 irreducible k-points. The sums over the Fermi surface are at 300 K, without spin–orbit coupling. The plasma frequency is Drude's, unscreened. All electrons are taken to have one mean free path λ, which isn't calculated. Correlations that make electrons heavier are left out.", "These are the figures of the magnetic order that is given, and can change much with that order.", "The remaining notes are on the crystal's structure and ground state.", "r²SCAN can give a metal moments that are too large, or that the real one lacks, and can choose the wrong order."], "values": {"plasma_frequency_eV": 6.33, "rms_fermi_velocity_1e5_m_per_s": 8.04, "resistivity_times_mean_free_path_1e-16_ohm_m2": 10.2, "lowest_plasma_frequency_eV": 6.13, "highest_plasma_frequency_eV": 6.69, "resistivity_times_mean_free_path_along_best_axis_1e-16_ohm_m2": 9.27, "resistivity_times_mean_free_path_along_worst_axis_1e-16_ohm_m2": 10.9, "spin_polarisation_of_current_percent": 14}, "structure": {"cell": {"a": 4.345, "b": 13.055, "c": 6.161}, "sites": [["Mn", "2a", 0, 0, 0], ["Pd", "4l", 0, 0.5, 0.2617], ["Pd", "8n", 0, 0.172, 0.2506], ["Ga", "2d", 0, 0, 0.5], ["Ga", "4i", 0, 0.3404, 0], ["Ga", "4j", 0, 0.3346, 0.5]], "relaxed_in": "r²SCAN", "starting_structure": "a calculated one from the Alexandria database"}, "ground_state": {"method": "r²SCAN", "program": "dft", "energy_above_hull_meV_per_atom": 65, "magnetic_order": "ferromagnetic"}, "notes_on_the_results": {"notes": ["The plasma frequency is 6.69 eV along a, 6.15 along b and 6.13 along c, with a root mean square of 6.33.", "The resistivity times λ is 9.27 × 10⁻¹⁶ Ω m² along a, 10.7 along c and 10.9 along b, with a harmonic mean of 10.2.", "The mean plasma frequency is 4.78 eV for the majority spin and 4.15 eV for the minority spin, which add in squares. In these sums the two spins have 0.17 and 0.17 states per eV and atom, with root-mean-square velocities of 8.62 and 7.43 × 10⁵ m/s. With one relaxation time, the current's spin polarisation is 14%, in favour of the majority spin."]}, "run_times": {"this_property": ["r²SCAN single point with band energies, 10 runs (12 atoms, 576 k-points, spin-polarised): from 26 s (bands at 432 k-points) to 75 s (bands at 216 k-points) on 16 vCPUs, summing to 7.8 min.", "BoltzTraP2, band interpolation and Boltzmann transport, 4 runs (12 atoms, 15 bands): from 19 s (88 irreducible k-points) to 39 s (1,296 irreducible k-points) on 4 vCPUs (AMD EPYC), summing to 1.9 min.", "Together these used 2.2 vCPU-hours."]}}